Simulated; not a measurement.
{"formula": "Y4Ni3Ru", "space_group": "P4/mmm", "property": "plasma frequency and Fermi velocity", "method": {"name": "r²SCAN", "program": "The DFT code and BoltzTraP2 26.3.1", "known_error": "In our tests on 28 metals, its plasma frequencies missed the measured ones by 13% in the median and were mostly too high, most of all in the magnets Fe and FeSn, at 1.7 and 2.6 times the measured."}, "notes": ["BoltzTraP2 interpolated the bands from 840 irreducible k-points. The sums over the Fermi surface are at 300 K, without spin–orbit coupling. The plasma frequency is Drude's, unscreened. All electrons are taken to have one mean free path λ, which isn't calculated. Correlations that make electrons heavier are left out."], "structure": {"cell": {"a": 3.372, "c": 13.54}, "sites": [["Y", "2g", 0, 0, 0.1244], ["Y", "2g", 0, 0, 0.3757], ["Ni", "1c", 0.5, 0.5, 0], ["Ni", "2h", 0.5, 0.5, 0.2477], ["Ru", "1d", 0.5, 0.5, 0.5]], "relaxed_in": "r²SCAN", "starting_structure": "a calculated one from the Alexandria database"}, "values": {"plasma_frequency_eV": 4.74, "rms_fermi_velocity_1e5_m_per_s": 5.95, "resistivity_times_mean_free_path_1e-16_ohm_m2": 13.3, "lowest_plasma_frequency_eV": 4.38, "highest_plasma_frequency_eV": 5.39, "resistivity_times_mean_free_path_along_best_axis_1e-16_ohm_m2": 10.6, "resistivity_times_mean_free_path_along_worst_axis_1e-16_ohm_m2": 15.2}, "ground_state": {"method": "r²SCAN", "program": "dft", "energy_above_hull_meV_per_atom": 31, "magnetic_order": "none"}, "notes_on_the_results": {"notes": ["The plasma frequency is 4.38 eV in the ab plane and 5.39 along c, with a root mean square of 4.74. On their own k-mesh, these sums have 0.47 states per eV and atom at the Fermi level.", "The resistivity times λ is 15.2 × 10⁻¹⁶ Ω m² in the ab plane and 10.6 along c, with a harmonic mean of 13.3."]}, "run_times": {"this_property": ["r²SCAN single point with band energies, 2 runs (8 atoms, 256 k-points): 14 s (bands at 63 k-points) and 16 s (bands at 144 k-points) on 4 vCPUs (AMD EPYC).", "r²SCAN single point with band energies, 5 runs (8 atoms, 256 k-points): from 8 s (bands at 330 k-points) to 18 s (bands at 840 k-points) on 16 vCPUs (AMD EPYC), summing to 65 s.", "BoltzTraP2, band interpolation and Boltzmann transport, 4 runs (8 atoms, 6 bands): from 6 s (63 irreducible k-points) to 9 s (840 irreducible k-points) on 4 vCPUs (Intel Xeon), summing to 27 s.", "Together these used 21 vCPU-minutes."]}}